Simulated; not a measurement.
{"fragment": "AlH(CH3)", "formula": "AlCH4", "covered_by": "dmap*, 4 in the cell, or 2.4 a nm²", "abbreviations": {"dmap": "1-dimethylamino-2-propoxide, C5H12NO"}, "face": "NiAl(110)", "about": "Part of a network of reactions for the thermal atomic layer deposition of NiAl on itself. The slab was cut from the crystal at rev-vdW-DF2's lattice (a = 2.881 Å), and is 6.2 Å thick, with its lowest 50% of atoms held and Al and Ni outermost. In rev-vdW-DF2 it had the lowest surface energy of 8 endings of 5 low-index faces that aren't polar, each in its smallest cell, at chemical potentials midway between those of the film's equilibria with its two neighbouring solids. In rev-vdW-DF2's tests of this slab with Cl, CO and an adatom, a finer k-mesh than the energies' moved an energy of adsorption by up to 0.02 eV (1.2%), a wider cell (where the site was the same) by 0.01 eV (1.1%), and more held layers by 0.04 eV (2.9%), where the percentages are of those energies' mean size.", "method": "Plane-wave PAW DFT in our DFT code. rev-vdW-DF2 made the structures and vibrations, from starts that learned potentials proposed, and r²SCAN+rVV10, optB88-vdW and RPBE are single points on those structures. optB88-vdW is close kin to rev-vdW-DF2, so their agreement shows little. RPBE has no dispersion, so it binds large fragments too weakly, to the slab and to each other. A star marks what is adsorbed. Energies are electronic, with no zero-point energy unless they say so. PET-MAD ran with D3 dispersion. The slab is Al56Ni56, with its lowest 56 atoms held, in a cell of 1.64 nm² by 25 Å, with a dipole correction. Its k-mesh is 2×2 shifted for structures and 3×3 for energies, which are extrapolated from a Gaussian smearing of 0.2 eV. Each energy had a search for lower electronic states. rev-vdW-DF2's also tested for a magnet, and the other methods have spin only where it found one. In a bond or a structure the slab's atoms are marked (s) and the layer's (l), and z is from the slab's highest atom under the layer alone. Atoms count as bonded within 1.22 times the sum of their covalent radii plus 0.1 Å, and hollows of different stacking aren't told apart. Wavenumbers are with the slab held still, so by the reduced mass the stretch of a bond to one of its atoms is too low, by up to about half where that atom is much the lighter. The layer is held still too, so the stretch of a heavy atom's bond to one of its light atoms can be several times too low. The layer's copies are spectators, and whatever the equation names is added to them. Every structure has that same count, which stay whole on the slab but are arranged anew, and its energy is taken against the layer alone, as its own search arranged it, which needn't be the lowest way. What is added can squeeze the spectators into the rest of a small cell, which can cost more than on a wide face at this coverage. Only a metal atom that is added, bare or in a complex, may bond to spectators, and not if one of its ligands is their like. Any other bond to one counts as another species, and so as another step. Whether such a layer would form, or last at a process's temperature, isn't tested here.", "the_layer_alone_in_rev-vdW-DF2": {"copies_by_their_bonds": {"N to 1 Al; O to 1 Al and 1 Ni": 2, "N to 1 Al; O to 1 Al": 1, "O to 2 Al": 1}}, "known_errors": ["Against 9 binding energies of H, O and small molecules on Ru, Rh and Ir, derived from measurements, the mean absolute error was 0.33 eV (29% of the mean size) in rev-vdW-DF2, 0.49 (43%) in r²SCAN+rVV10, 0.33 (29%) in optB88-vdW and 0.29 (25%) in RPBE. In rev-vdW-DF2, all of them were too strong. RPBE's error is mostly that of NH₃ and two alkanes, which it binds too weakly or not at all. In rev-vdW-DF2, 7 differences between them of over 0.2 eV (0.61 on average) were 25% off, and 100% had the right sign. So rev-vdW-DF2 missed our pass mark (0.2 eV and 25%, with differences under 50% off and 85% right in sign). Trends between faces are barely tested. No measured case had a halogen, a precursor or a large ligand, or was on Mo or a compound.", "In all 26 whole reactions that were checked against tabulated enthalpies (of metal halides, carbonyls and RuO₄), all four methods put the way from the gaseous precursor to the film too far uphill, by a mean 1.6 to 1.9 eV a molecule (47% to 57% of the mean size). Their spread doesn't show this error, and how it's shared among the steps is unknown.", "That check is of clean faces. Among spectators only two values were checked, water's binding among O on Ru and CO's barrier to burning among O on Rh (with 0.44 of a layer, against the measured 0.5), and the mean absolute error was 0.18 eV (20% of the mean size) in rev-vdW-DF2, 0.33 (37%) in r²SCAN+rVV10, 0.18 (21%) in optB88-vdW and 0.27 (30%) in RPBE. These are too few for a pass.", "A lower arrangement may exist. A fragment that is no step's reactant has seldom had such a start.", "Of 161 random states and tops on covered faces, a search twice as long from another seed found one lower by over 0.1 eV for 29 (18%), by 1.12 eV at most, and only a higher one for 25. It found one for 1 of the 2 that had none.", "In 14 random cases with no spin in the narrower cells, VASP's r²SCAN+rVV10 gave the saddles' heights over their two ends within 0.008 eV of this program's on average (1.0% of their mean size), and 0.04 eV at worst."], "search": "The learned potential PET-MAD relaxed 70 starts, and then 32 changes to the lowest. Some were set aside, as it broke up (3 starts); a spectator rose out of contact with the slab (2 starts). Another learned potential relaxed the lowest again. DFT relaxed 4 of the proposed structures.", "reaction": "Al(solid) + CH4(g) → AlH(CH3)*", "its_energy_eV": {"covered": {"rev-vdW-DF2": -1.08, "r²SCAN+rVV10": -1.23, "optB88-vdW": -1.23, "RPBE": -0.63, "range": "0.60 eV, 58% of their mean size (0.15 eV without RPBE)", "signs": "agree"}, "clean": {"rev-vdW-DF2": -0.49, "r²SCAN+rVV10": -0.67, "optB88-vdW": -0.54, "RPBE": -0.11}}, "rise_from_the_clean_face_eV": {"rev-vdW-DF2": -0.6, "r²SCAN+rVV10": -0.55, "optB88-vdW": -0.69, "RPBE": -0.53, "range": "0.16 eV, 27% of their mean size (0.14 eV without RPBE)", "signs": "agree"}, "in_rev-vdW-DF2": {"bonded": "Al to 2 Al and 2 Ni; H to 1 Ni; Al to a spectator's O", "bonded_on_the_clean_face": "Al to 2 Al and 2 Ni; H to 1 Ni", "bonds_to_the_slab_Å": {"Al1–Ni(s)": [2.45, 2.47], "Al1–Al(s)": [2.81, 2.81], "H6–Ni(s)": [1.55]}, "own_bonds_Å": {"Al1–C2": 1.98, "C2–H3": 1.1, "C2–H4": 1.1, "C2–H5": 1.1, "Al1–H6": 1.93}, "bader_charge_e": 0.83, "bader_charges_e": {"Al1": 2.02, "C2": -0.68, "H3": -0.02, "H4": -0.03, "H5": -0.01, "H6": -0.44}, "work_function_eV": {"the_layer_alone": 2.76, "with_it": 2.91}, "wavenumbers_cm-1": "91 138 166 194 246 366 386 608 617 638 802 1157 1396 1403 1667 2921 2986 3007", "to_the_nearest_spectators_Å": ["Al1–O(l) 1.83", "H3–H(l) 2.14", "Al1–H(l) 3.30"], "structure_Å": "Al1 0.00 0.00 1.45; C2 0.43 -0.95 3.13; H3 0.41 -2.04 2.95; H4 -0.31 -0.75 3.92; H5 1.43 -0.69 3.53; H6 -1.51 -1.09 0.94; Al(s) -1.34 1.87 -0.18; Al(s) 1.19 -1.61 -0.54; Ni(s) -1.25 -0.75 -0.55; Ni(s) 1.07 0.86 -0.59; O(l) -1.08 1.45 1.73; H(l) 2.08 -3.25 2.38; H(l) -2.96 -0.47 2.82"}, "notes": ["Some of the clean face's values are from a cell of another width."], "run_times": ["a search for a fragment's layers with the learned potential PET-MAD (283 atoms): 6,608 s on 16 vCPUs (AMD EPYC).", "anneals by molecular dynamics, and relaxations with a learned potential, and not DFT (188 atoms): 114 s on one shared H100.", "relaxations with a learned potential, and not DFT, 2 runs (188 to 194 atoms): 2 s each on one shared H100.", "rev-vdW-DF2 relaxation of a slab in our DFT code, 9 runs (188 to 194 atoms): 220 to 844 s each on 16 vCPUs (AMD EPYC, Intel Xeon).", "rev-vdW-DF2 single point on a slab in our DFT code, with a search for lower electronic states, 4 runs (188 to 194 atoms): 45 to 2,565 s each on 16 vCPUs (AMD EPYC, Intel Xeon).", "a search for a fragment's poses with the learned potential PET-MAD (118 atoms): 450 s on 16 vCPUs (Intel Xeon).", "a search for a fragment's poses among spectators with the learned potential PET-MAD (194 atoms): 1,366 s on 16 vCPUs (AMD EPYC).", "r²SCAN+rVV10 single point on a slab in our DFT code, with a search for lower electronic states, 2 runs (188 to 194 atoms): 410 to 703 s each on 16 vCPUs (Intel Xeon).", "optB88-vdW single point on a slab in our DFT code, with a search for lower electronic states, 2 runs (188 to 194 atoms): 187 to 238 s each on 16 vCPUs (Intel Xeon).", "RPBE single point on a slab in our DFT code, with a search for lower electronic states, 2 runs (188 to 194 atoms): 95 to 100 s each on 16 vCPUs (AMD EPYC, Intel Xeon).", "rev-vdW-DF2 force constants of an adsorbate by finite differences in our DFT code (194 atoms): 1,448 s on 16 vCPUs (AMD EPYC)."]}